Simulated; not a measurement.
{"series": "A metal's adatom takes a ligand from the terrace and desorbs (the metal and its face: Ru on Ru(10-10); the element that it takes: Cl; the atoms of that element that it already has: 1; its other ligands, which are O atoms: 0)", "what_changes": "the atoms of that element on the cell's terrace", "about": "These values are gathered from the members' own records, and the series may have further members that aren't given here. A pair of members is compared in the methods that have both. The methods disagree on it if two put it in opposite orders, each by more than any stated margin, and it's otherwise too close to tell if one is within that margin. Signs are counted likewise. A percentage is null where the mean size is within the margin. Agreement between methods doesn't show that they're right.", "quantities": [{"quantity": "the barrier to the ligand's uptake, from the lowest earlier minimum, in eV", "methods_and_checks": ["Plane-wave PAW DFT on slabs in the DFT code, with no zero-point terms. A learned potential proposed the structures, r²SCAN+rVV10 converged them, and any other method is a single point on those. This sort of step hasn't been checked against measurements. In a related check of 14 measured bonds of H, O, Cl and I atoms to metals, r²SCAN+rVV10 overbound by a mean 12% (28% in the four with a halogen), where RPBE erred by 5%. The methods' agreement is therefore also counted without them. Each member's path starts from just one arrangement. So a difference of several tenths of an eV, or as much as a barrier itself, may only reflect the side from which the ligand comes, or a missed path."], "members": [{"member": "1", "note": "Its own record lists a doubt. The barrier's saddle is that of the approach across the terrace, with the new bond's atoms still 3.4 Å apart. Its path ends 0.34 eV above the lowest adsorbed product found.", "r²SCAN+rVV10": 0.45, "rev-vdW-DF2": 0.45, "RPBE": 0.41}, {"member": "4", "note": "No saddle was found, and the barrier is unknown."}, {"member": "6", "note": "Its own record lists a doubt. Its path ends 0.24 eV above the lowest adsorbed product found.", "r²SCAN+rVV10": 0.02, "rev-vdW-DF2": 0.03, "RPBE": 0.0}], "agreement": {"margin": 0.03, "rev-vdW-DF2 against r²SCAN+rVV10": {"on_each_member's_sign": {"agree": 1, "disagree": 0, "too_close_to_tell": 1}, "on_each_pair's_order": {"agree": 1, "disagree": 0}, "mean_difference": 0.005, "mean_absolute_difference_as_percent_of_the_mean_size": 2.1, "mean_absolute_difference_in_changes_between_members_as_percent_of_their_mean_size": 2.3}, "RPBE against r²SCAN+rVV10": {"on_each_member's_sign": {"agree": 1, "disagree": 0, "too_close_to_tell": 1}, "on_each_pair's_order": {"agree": 1, "disagree": 0}, "mean_difference": -0.03, "mean_absolute_difference_as_percent_of_the_mean_size": 12.8, "mean_absolute_difference_in_changes_between_members_as_percent_of_their_mean_size": 4.7}}}, {"quantity": "the reaction energy of the ligand's uptake, to the lowest adsorbed product found, in eV", "methods_and_checks": ["Plane-wave PAW DFT on slabs in the DFT code, with no zero-point terms. A learned potential proposed the structures, r²SCAN+rVV10 converged them, and any other method is a single point on those. This sort of step hasn't been checked against measurements. In a related check of 14 measured bonds of H, O, Cl and I atoms to metals, r²SCAN+rVV10 overbound by a mean 12% (28% in the four with a halogen), where RPBE erred by 5%. The methods' agreement is therefore also counted without them."], "members": [{"member": "1", "note": "Its own record lists a doubt.", "r²SCAN+rVV10": -0.05, "rev-vdW-DF2": -0.02, "RPBE": 0.06}, {"member": "4", "note": "Its own record lists a doubt.", "r²SCAN+rVV10": -0.37, "rev-vdW-DF2": -0.18, "RPBE": 0.0}, {"member": "6", "note": "Its own record lists a doubt.", "r²SCAN+rVV10": -0.26, "rev-vdW-DF2": -0.17, "RPBE": -0.12}], "agreement": {"margin": 0.03, "rev-vdW-DF2 against r²SCAN+rVV10": {"on_each_member's_sign": {"agree": 2, "disagree": 0, "too_close_to_tell": 1}, "on_each_pair's_order": {"agree": 2, "disagree": 0, "too_close_to_tell": 1}, "mean_difference": 0.103, "mean_absolute_difference_as_percent_of_the_mean_size": 45.6, "mean_absolute_difference_in_changes_between_members_as_percent_of_their_mean_size": 50.0}, "RPBE against r²SCAN+rVV10": {"on_each_member's_sign": {"agree": 1, "disagree": 1, "too_close_to_tell": 1}, "on_each_pair's_order": {"agree": 2, "disagree": 1}, "mean_difference": 0.207, "mean_absolute_difference_as_percent_of_the_mean_size": 91.2, "mean_absolute_difference_in_changes_between_members_as_percent_of_their_mean_size": 81.2}}}, {"quantity": "the desorption energy of the lowest adsorbed product found, in eV", "methods_and_checks": ["Plane-wave PAW DFT on slabs in the DFT code, with no zero-point terms. A learned potential proposed the structures, r²SCAN+rVV10 converged them, and any other method is a single point on those. This sort of step hasn't been checked against measurements. In a related check of 14 measured bonds of H, O, Cl and I atoms to metals, r²SCAN+rVV10 overbound by a mean 12% (28% in the four with a halogen), where RPBE erred by 5%. The methods' agreement is therefore also counted without them."], "members": [{"member": "1", "note": "Its own record lists a doubt.", "r²SCAN+rVV10": 6.07, "rev-vdW-DF2": 6.38, "RPBE": 4.61}, {"member": "4", "note": "Its own record lists a doubt.", "r²SCAN+rVV10": 5.61, "rev-vdW-DF2": 5.76, "RPBE": 3.73}, {"member": "6", "note": "Its own record lists a doubt.", "r²SCAN+rVV10": 5.11, "rev-vdW-DF2": 5.28, "RPBE": 3.17}], "agreement": {"margin": 0.03, "all methods but RPBE": {"on_each_member's_sign": {"agree": 3, "disagree": 0}, "on_each_pair's_order": {"agree": 3, "disagree": 0}}, "all methods": {"on_each_member's_sign": {"agree": 3, "disagree": 0}, "on_each_pair's_order": {"agree": 3, "disagree": 0}}, "rev-vdW-DF2 against r²SCAN+rVV10": {"on_each_member's_sign": {"agree": 3, "disagree": 0}, "on_each_pair's_order": {"agree": 3, "disagree": 0}, "mean_difference": 0.21, "mean_absolute_difference_as_percent_of_the_mean_size": 3.8, "mean_absolute_difference_in_changes_between_members_as_percent_of_their_mean_size": 16.7}, "RPBE against r²SCAN+rVV10": {"on_each_member's_sign": {"agree": 3, "disagree": 0}, "on_each_pair's_order": {"agree": 3, "disagree": 0}, "mean_difference": -1.76, "mean_absolute_difference_as_percent_of_the_mean_size": 31.4, "mean_absolute_difference_in_changes_between_members_as_percent_of_their_mean_size": 50.0}}}, {"quantity": "the reaction energy, to the product in the gas, in eV", "methods_and_checks": ["Plane-wave PAW DFT on slabs in the DFT code, with no zero-point terms. A learned potential proposed the structures, r²SCAN+rVV10 converged them, and any other method is a single point on those. This sort of step hasn't been checked against measurements. In a related check of 14 measured bonds of H, O, Cl and I atoms to metals, r²SCAN+rVV10 overbound by a mean 12% (28% in the four with a halogen), where RPBE erred by 5%. The methods' agreement is therefore also counted without them."], "members": [{"member": "1", "note": "Its own record lists a doubt.", "r²SCAN+rVV10": 6.02, "rev-vdW-DF2": 6.36, "RPBE": 4.67}, {"member": "4", "note": "Its own record lists a doubt.", "r²SCAN+rVV10": 5.24, "rev-vdW-DF2": 5.58, "RPBE": 3.73}, {"member": "6", "note": "Its own record lists a doubt.", "r²SCAN+rVV10": 4.85, "rev-vdW-DF2": 5.11, "RPBE": 3.05}], "agreement": {"margin": 0.03, "all methods but RPBE": {"on_each_member's_sign": {"agree": 3, "disagree": 0}, "on_each_pair's_order": {"agree": 3, "disagree": 0}}, "all methods": {"on_each_member's_sign": {"agree": 3, "disagree": 0}, "on_each_pair's_order": {"agree": 3, "disagree": 0}}, "rev-vdW-DF2 against r²SCAN+rVV10": {"on_each_member's_sign": {"agree": 3, "disagree": 0}, "on_each_pair's_order": {"agree": 3, "disagree": 0}, "mean_difference": 0.313, "mean_absolute_difference_as_percent_of_the_mean_size": 5.8, "mean_absolute_difference_in_changes_between_members_as_percent_of_their_mean_size": 6.8}, "RPBE against r²SCAN+rVV10": {"on_each_member's_sign": {"agree": 3, "disagree": 0}, "on_each_pair's_order": {"agree": 3, "disagree": 0}, "mean_difference": -1.55, "mean_absolute_difference_as_percent_of_the_mean_size": 28.9, "mean_absolute_difference_in_changes_between_members_as_percent_of_their_mean_size": 38.5}}}]}